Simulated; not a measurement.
{"formula": "Mn2IrAl", "space_group": "F-43m", "property": "magnetic ground state among collinear orders", "method": {"name": "r²SCAN", "program": "dft", "known_error": "On metals of V to Ni other than oxides and halides in our tests, it told rightly whether a magnet has a net moment or is an antiferromagnet in 82 of 96, made strong magnets' net moments 14% too large on average, and gave moments to 13 of 22 that have no magnetic order. Its competing phases and elements may have used any of our builds. Put on one zero, their energies agreed within 0.13 meV per atom in nine of ten, but about one magnetic run in fifty ended in another state."}, "notes": ["The moments are spins alone, and a site's is that within a sphere whose radius is about 0.4 of its atom's shortest bond.", "A label such as Mn1 counts that element's sites, in the structure's order.", "The values with spin–orbit coupling rest on a further run, with no atom moved and the spins started along c. All the others leave it out.", "Plain r²SCAN's moments in the antiferromagnetic metals that we tested were about right where the measured ones are large, but 1 to 2 μB too high where those are about 2 μB or less. Plain r²SCAN also gives moments, small or large, to many metals that have no magnetic order.", "r²SCAN's large moments on Mn made several metals' volumes over 5% too large in our tests."], "caution": "Some of these results are doubtful; see the notes after them.", "values": {"magnetic_order": "antiferromagnetic", "kind_of_order_is_decided_in_this_method": false, "net_moment_μB_per_formula_unit": 0.0, "site_moments_μB": {"Mn1": [3.51, -3.51], "Mn2": [3.63, -3.63], "Ir": [0.22, -0.22]}, "with_spin_orbit": {"sizes_of_spin_moments_μB": {"Mn": {"from": 3.51, "to": 3.62}, "Ir": 0.22}}, "without_it_on_the_same_k_points": {"sizes_of_spin_moments_μB": {"Mn": {"from": 3.51, "to": 3.63}, "Ir": 0.22}}, "list_of_orders": [{"order": "spins opposed in all of the Mn1–Mn2 pairs at 2.64 Å, none of the Mn1–Mn1 pairs at 4.32 Å and none of the Mn2–Mn2 pairs at 4.32 Å", "energy_meV_per_magnetic_atom": -19.7}, {"order": "the ground state's order (spins opposed in 3/4 of the Mn1–Mn2 pairs at 2.64 Å, half of the Mn1–Mn1 pairs at 4.32 Å and half of the Mn2–Mn2 pairs at 4.32 Å)", "energy_meV_per_magnetic_atom": -13.2}, {"order": "spins opposed in half of the Mn1–Mn2 pairs at 2.64 Å, none of the Mn1–Mn1 pairs at 4.32 Å and 2/3 of the Mn2–Mn2 pairs at 4.32 Å", "energy_meV_per_magnetic_atom": -8.5}, {"order": "parallel spins", "energy_meV_per_magnetic_atom": 0}]}, "structure": {"cell": {"a": 6.051}, "sites": [["Mn", "4a", 0, 0, 0], ["Mn", "4c", 0.25, 0.25, 0.25], ["Ir", "4b", 0.5, 0.5, 0.5], ["Al", "4d", 0.75, 0.75, 0.75]], "relaxed_in": "r²SCAN", "starting_structure": "a calculated one from the Open Quantum Materials Database"}, "ground_state": {"method": "r²SCAN", "program": "dft", "energy_above_hull_meV_per_atom": 18}, "notes_on_the_results": {"notes": ["By their coarse meshes of k-points, the list's energies can be several meV off.", "In a separate calculation of its elastic constants at 0 K, a strain lowered the structure's energy, so it came out mechanically unstable. These values are for it undistorted.", "The magnetic order is undecided, since the lowest states are too close to rank with confidence. One of them has a net moment of 0.6 μB per formula unit, and the values are for another. Spins are opposed in 3/4 of the Mn1–Mn2 pairs at 2.62 Å.", "This is the lowest state found from nine collinear starts. The list's distances and energies, per Mn, are from rougher runs with fewer k-points, on the structure relaxed from parallel spins. With the two compared states relaxed and with the full k-points, this state lies 31 meV per Mn below parallel spins. The order that is lowest in the list ends 3.3 meV per Mn above this one. The list leaves out further states, from +17.7 up.", "In its magnetic order, a distortion strains the crystal by up to 0.4% and shifts atoms by up to 0.05 Å, which is averaged out in the structure that is given."]}}